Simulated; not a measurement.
{"formula": "C8H12O3", "space_group": "P-1", "property": "band gap", "method": {"name": "HSE06, without phonons or spin–orbit coupling, but for the values that name the coupling", "program": "dft", "known_error": "In our tests on crystals of molecules or rare-gas atoms, HSE06's gap was 2 to 4.6 eV narrower than our G₀W₀'s and 3.8 narrower than one measured band gap, though 0.3 above one edge of absorption."}, "notes": ["HSE06's band edges were sought on its k-mesh, at points where the ground state's bands lie at or near their edges, and where its own levels pointed to a narrower gap. So a place that symmetry doesn't fix is usually taken from those bands, and is only rough.", "Coordinates of k are in the reciprocal axes of the conventional cell."], "values": {"band_gap_eV": 6.69, "gap_type": "direct", "valence_top_at": "near k = (−0.42, 0.11, 0.5)", "conduction_bottom_at": "near k = (−0.42, 0.11, 0.5)", "least_direct_gap_eV": 6.69, "band_gap_with_spin_orbit_eV": 6.69}, "structure": {"cell": {"a": 5.782, "b": 7.076, "c": 10.348, "alpha": 90.57, "beta": 101.86, "gamma": 112.35}, "sites": [["C", "2i", 0.0387, 0.2511, 0.2738], ["C", "2i", 0.1196, 0.7404, 0.3646], ["C", "2i", 0.2237, 0.6658, 0.1561], ["C", "2i", 0.2435, 0.4446, 0.3488], ["C", "2i", 0.2869, 0.6573, 0.3054], ["C", "2i", 0.3157, 0.2993, 0.2751], ["C", "2i", 0.3171, 0.8689, 0.0999], ["C", "2i", 0.4241, 0.7123, 0.0756], ["H", "2i", 0.0558, 0.8674, 0.6674], ["H", "2i", 0.0319, 0.5602, 0.1082], ["H", "2i", 0.0837, 0.7364, 0.8172], ["H", "2i", 0.2338, 0.296, 0.6544], ["H", "2i", 0.1875, 0.899, 0.0192], ["H", "2i", 0.2841, 0.4461, 0.4561], ["H", "2i", 0.38, 0.3471, 0.1852], ["H", "2i", 0.3671, 0.6307, 0.9777], ["H", "2i", 0.4106, 0.2125, 0.3335], ["H", "2i", 0.38, 0.2557, 0.8731], ["H", "2i", 0.4444, 1.0011, 0.1685], ["H", "2i", 0.4364, 0.1101, 0.5724], ["O", "2i", 0.1261, 0.3608, 0.6869], ["O", "2i", 0.2076, 0.8845, 0.4502], ["O", "2i", 0.4511, 0.2116, 0.6415]], "relaxed_in": "r²SCAN+rVV10", "starting_structure": "a measured one from the Crystallography Open Database"}, "ground_state": {"method": "r²SCAN+rVV10", "program": "dft", "energy_above_hull_meV_per_atom": 207, "band_gap_eV": 5.46, "magnetic_order": "none"}, "notes_on_the_results": {"notes": ["The conduction bands are as low at the zone-boundary point k = (0.5, 0, −0.5), to within 0.01 eV.", "Spin–orbit coupling doesn't change the gap in r²SCAN on this structure, and so is taken not to change HSE06's.", "The remaining notes are on the crystal's structure and ground state.", "Its volume ends 6% smaller than in the measured structure from which it began. The calculation leaves out thermal and zero-point expansion."]}, "run_times": {"this_property": ["HSE06 single point with band energies (46 atoms, 18 k-points, bands at 9 k-points): 54 s on 16 vCPUs (Intel Xeon).", "r²SCAN single point, 2 runs (46 atoms): 4 s (32 k-points) and 17 s (120 k-points) on 16 vCPUs.", "r²SCAN single point with band energies, 3 runs (46 atoms, 32 k-points): from 7 s (bands at 15 k-points) to 15 s (bands at 39 k-points) on 16 vCPUs, summing to 34 s.", "r²SCAN+SOC single point with band energies (46 atoms, 32 k-points, with a search for the band edges over many further k-points): 21 s on 16 vCPUs (AMD EPYC).", "Together these used 35 vCPU-minutes.", "Of these, the runs added for a study of the band edges with spin–orbit coupling (methods run: r²SCAN, r²SCAN+SOC) used 20 vCPU-minutes.", "A calculation may also rest on runs that weren't added for it."]}}